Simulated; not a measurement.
{"reaction": "Lu(NEtMe)3 → Lu(NHMe)(NEtMe)2 + C2H4", "what": "Loss of an alkene from NEtMe in tris(ethylmethylamido)lutetium, in the gas", "ligands": {"NEtMe": "ethylmethylamido", "NHMe": "methylamido"}, "about": "Each species is calculated as one uncharged molecule in vacuum, in its lowest form found, whatever its form in a real solid, liquid or vapour. Molecules are chosen to fill series, and some have never been made.", "series": ["Loss of an alkene from NEtMe in M(NEtMe)3, in the gas", "Loss of an alkene from X in LuX3, in the gas"], "method": {"program": "The DFT code, in Gaussian basis sets, with all electrons and scalar relativity (X2C).", "structures": "Shapes, conformers and spins were searched with the learned potential OrbMol-v2. The lowest few of each spin were then relaxed in PBE0-D3(BJ), which also gave the harmonic vibrations. That used x2c-TZVPPall on C and H, and the energies' basis on other atoms.", "energies": "Single points on those structures, each with a search for lower electronic states, in x2c-TZVPPall (quadruple zeta from K on) with added diffuse functions, and with no counterpoise correction. Open shells are unrestricted, and so is a singlet where that lowers it. Each species has the spin that is lowest in ωB97M-V, which is the main method. ωB97M(2) is a double hybrid.", "CCSD(T)": "On restricted Hartree–Fock orbitals, in x2c-TZVPPall, plus MP2's change on going to x2c-QZVPPall with added diffuse functions. Hf to Hg instead have cc-pwCVTZ-PP and cc-pwCVQZ-PP, with core potentials. The valence is correlated, with any shells just under it, and the rest is frozen. It isn't extrapolated to a complete basis.", "thermal_terms": "An ideal gas at 1 bar, of rigid rotors with PBE0-D3(BJ)'s unscaled harmonic vibrations. The entropy of modes under about 100 cm⁻¹ is damped by Grimme's formula. Only one conformer counts, so entropies and free energies of floppy molecules are rough. All the methods share these terms, and the spin–orbit shift.", "charges_and_bond_orders": "Intrinsic charges and spin populations come from the DFT code's own form of intrinsic atomic orbitals, and bond orders are Wiberg–Mayer indices in similar orbitals.", "spin_orbit_coupling": "Its shift is that of self-consistent two-component PBE0, in a triple-zeta basis with spin–orbit core potentials on heavy atoms. A light degenerate radical has its first-order lowering instead, and a free F, Cl or Br atom has its hydride's shift plus that lowering (an atom's from the DFT code's built-in PBE atom)."}, "check_against_measurements": "This kind of step is unchecked, as the check had no such case. On 16 measured enthalpies of reductive elimination (of H2, CH4, SiH4 or a halogen, mostly from groups 13 and 14), ωB97M-V is off by a mean of 11 kJ/mol (3.7%), and passes the marks that were set beforehand.", "check_of_the_search": "Of 139 random reactions that were searched again, with 2.5 times the effort and other random starts, 0 of 263 species and 2 of 32 saddles came out over 4 kJ/mol lower. The largest fall in a barrier was 41 kJ/mol (13%). The reaction enthalpies moved by a mean of 0.1 kJ/mol (0.04%). That leaves out 1 whose repeat hadn't ended.", "products_less_reactants": {"enthalpy_at_298_K_kJ_per_mol": {"ωB97M-V": 83.7, "PBE0-D3(BJ)": 99.8, "r²SCAN-D4": 93.4, "ωB97M(2)": 88.0, "CCSD(T)": 81.6}, "agreement": "The 5 values agree on its sign. They span 18 kJ/mol, or 22% of ωB97M-V's.", "its_parts_kJ_per_mol": {"ωB97M-V electronic energy": 92.5, "spin–orbit shift": 0.1, "PBE0-D3(BJ) zero-point energy": -12.4, "heating to 298 K": 3.5}, "PBE0-D3(BJ)_entropy_at_298_K_J_per_mol_K": 183, "ωB97M-V_Gibbs_energy_at_1_bar_kJ_per_mol": {"298 K": 29, "500 K": -9, "700 K": -47}, "D3(BJ)_dispersion's_part_of_PBE0's_value_kJ_per_mol": 17.7}, "barrier": {"path": "One step, in the reactant's spin, in which a hydrogen moves from the alkyl group's second carbon to the ligand's donor atom, whose bond to that group breaks. No other mechanism was searched, and one may be faster.", "no_result": "In 32 tries the learned potential OrbMol-v2 found no saddle point that joins these reactants and products. That doesn't show that there is none."}, "species": [{"species": "Lu(NEtMe)3", "name": "tris(ethylmethylamido)lutetium", "formula": "C9H24LuN3", "spin": "singlet", "starts_relaxed": {"by the learned potential": 48, "by DFT, until clearly higher": 2}, "in_PBE0-D3(BJ)": {"bonds_to_the_centre": [{"ligand": "NEtMe", "count": 3, "distances_Å": {"Lu–N": 2.116}, "bond_order": 0.9, "relaxed_force_constant_N_per_m": 232, "ligand's_intrinsic_charge_e": -0.37}], "angles_degrees": {"N–Lu–N": [110]}, "centre's_charge_e": {"intrinsic": 1.12, "Bader": 2.04}, "dipole_moment_D": 3.25, "highest_filled_level_eV": -5.29, "orbital_gap_eV": 4.16, "zero_point_energy_kJ_per_mol": 857.0, "entropy_at_298_K_J_per_mol_K": 604, "strongest_harmonic_infrared_bands_[cm⁻¹,km/mol]": [[1203, 220], [1247, 230], [2924, 279], [2938, 874], [2970, 174]], "atoms_Å": "Lu 0.000 0.000 0.000; C -1.566 0.733 -2.530; C -2.040 -0.675 -2.211; N -1.294 -1.243 -1.122; C -1.617 -2.626 -0.908; H -1.689 1.406 -1.672; H -0.509 0.726 -2.833; H -2.122 1.174 -3.358; H -1.939 -1.294 -3.120; H -3.123 -0.645 -1.995; H -1.022 -3.037 -0.088; H -1.425 -3.244 -1.801; H -2.677 -2.776 -0.646; C 2.238 -2.012 -0.599; C 2.024 -2.149 0.899; N 1.101 -1.160 1.386; C 1.005 -1.170 2.820; H 1.302 -2.146 -1.156; H 2.940 -2.754 -0.980; H 2.663 -1.027 -0.840; H 1.678 -3.175 1.117; H 3.001 -2.053 1.405; H 1.978 -0.981 3.306; H 0.310 -0.399 3.164; H 0.641 -2.133 3.212; C 1.059 2.489 1.440; C -0.429 2.504 1.747; N -1.122 1.478 1.017; C -2.548 1.574 1.169; H 1.595 3.268 1.985; H 1.521 1.534 1.718; H 1.235 2.678 0.372; H -0.569 2.397 2.838; H -0.831 3.501 1.496; H -2.869 1.458 2.217; H -2.940 2.546 0.827; H -3.050 0.793 0.592"}}, {"species": "Lu(NHMe)(NEtMe)2", "name": "bis(ethylmethylamido)(methylamido)lutetium", "formula": "C7H20LuN3", "spin": "singlet", "starts_relaxed": {"by the learned potential": 40, "by DFT, until clearly higher": 2}, "in_PBE0-D3(BJ)": {"bonds_to_the_centre": [{"ligand": "NHMe", "count": 1, "distances_Å": {"Lu–N": 2.112}, "bond_order": 0.96, "relaxed_force_constant_N_per_m": 241, "ligand's_intrinsic_charge_e": -0.4}, {"ligand": "NEtMe", "count": 2, "distances_Å": {"Lu–N": 2.123}, "bond_order": 0.84, "relaxed_force_constant_N_per_m": 223, "ligand's_intrinsic_charge_e": -0.38}], "angles_degrees": {"N–Lu–N": [115, 116, 122]}, "centre's_charge_e": {"intrinsic": 1.19, "Bader": 2.07}, "dipole_moment_D": 1.87, "highest_filled_level_eV": -5.48, "orbital_gap_eV": 4.49, "zero_point_energy_kJ_per_mol": 710.4, "entropy_at_298_K_J_per_mol_K": 568, "strongest_harmonic_infrared_bands_[cm⁻¹,km/mol]": [[1216, 107], [2929, 110], [2941, 548], [2968, 105], [2977, 191]], "atoms_Å": "Lu 0.000 0.000 0.000; C 0.767 -3.078 -0.401; N -0.191 -2.011 -0.618; H 1.651 -2.689 0.115; H 0.374 -3.891 0.224; H 1.127 -3.532 -1.334; H -1.012 -2.381 -1.079; C 1.828 2.161 -0.479; C 2.352 1.643 0.854; N 1.670 0.437 1.236; C 2.254 -0.182 2.391; H 1.975 1.411 -1.273; H 2.359 3.053 -0.812; H 0.768 2.449 -0.431; H 3.437 1.468 0.752; H 2.249 2.443 1.610; H 2.202 0.457 3.288; H 1.739 -1.116 2.633; H 3.317 -0.429 2.241; C -3.095 -0.049 -1.247; C -2.998 1.140 -0.312; N -1.690 1.264 0.274; C -1.628 2.399 1.161; H -4.084 -0.116 -1.703; H -2.368 0.028 -2.064; H -2.914 -0.985 -0.711; H -3.264 2.056 -0.867; H -3.770 1.039 0.471; H -1.843 3.349 0.644; H -2.351 2.322 1.989; H -0.636 2.490 1.617"}}, {"species": "C2H4", "name": "ethylene", "formula": "C2H4", "smiles": "C=C", "spin": "singlet"}], "run_times": ["search over shapes, conformers and spins, with the learned potential OrbMol-v2, 3 runs (6 to 37 atoms): 14 to 494 s each on 4 vCPUs (AMD EPYC, Intel Xeon).", "PBE0-D3(BJ) relaxations and vibrations, in the DFT code, 2 runs (31 to 37 atoms): 624 to 714 s each on 16 vCPUs (AMD EPYC).", "single points in four functionals, with PBE0's charges and bond orders, in the DFT code, 2 runs (31 to 37 atoms): 221 to 297 s each on 16 vCPUs (AMD EPYC).", "PBE0-D3(BJ) relaxations and vibrations, in the DFT code (6 atoms): 10 s on 4 vCPUs (AMD EPYC).", "single points in four functionals, with PBE0's charges and bond orders, in the DFT code (6 atoms): 17 s on 4 vCPUs (AMD EPYC).", "PBE0 single points without and with spin–orbit coupling, in the DFT code, 2 runs (31 to 37 atoms): 42 to 50 s each on 16 vCPUs (AMD EPYC).", "CCSD(T) in a triple-zeta basis, and MP2 in a quadruple-zeta one, in the DFT code, 2 runs (31 to 37 atoms): 60 to 101 s each on one H200.", "PBE0 single points without and with spin–orbit coupling, in the DFT code (6 atoms): 3 s on 4 vCPUs (AMD EPYC).", "CCSD(T) in a triple-zeta basis, and MP2 in a quadruple-zeta one, in the DFT code (6 atoms): 5 s on 4 vCPUs (AMD EPYC).", "search for the saddle point, with the learned potential OrbMol-v2 (37 atoms): 1,365 s on 4 vCPUs (AMD EPYC)."]}